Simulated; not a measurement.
{"formula": "Fe2SbTe3", "space_group": "Pm", "property": "relaxed structure and formation energy", "method": {"name": "r²SCAN", "program": "dft", "known_error": "On magnetic metals in our tests, it missed measured formation enthalpies by 0.08 eV per atom and volumes by 2% on average. Its competing phases and elements may have used any of our builds. Put on one zero, their energies agreed within 0.13 meV per atom in nine of ten, but about one magnetic run in fifty ended in another state."}, "notes": ["A learned potential took the relaxation's first steps, and DFT finished it. No distortion of lower symmetry was looked for, except any that an order of spins or orbitals brings, so the crystal may be unstable against one.", "The values with spin–orbit coupling rest on a further run, with no atom moved and the spins started along c. All the others leave it out.", "The hull is built from a list of measured and predicted phases of these elements, in the same method. Most of those were relaxed by a learned potential and then loosely by DFT, which in a few left the potential's cell as it was.", "In our tests the cohesive energies of 22 transition metals missed by 0.4 eV per atom on average, and a compound carries its elements' errors in proportion.", "The states at the Fermi level are averaged over about 0.1 eV.", "A label such as Fe1 counts that element's sites, in the structure's order.", "Our list of phases has no other structure of this formula, so none was compared.", "The relaxed crystal is itself among the listed phases, one from the Materials Project.", "r²SCAN can give a metal moments that are too large, or that the real one lacks, and can choose the wrong order."], "caution": "Some of these results are doubtful; see the notes after them.", "values": {"formation_energy_eV_per_atom": -0.029, "energy_above_hull_meV_per_atom": 96, "cohesive_energy_eV_per_atom": 3.14, "band_gap_eV": 0.0, "states_at_fermi_level_per_eV_per_atom": 0.1, "unenhanced_sommerfeld_coefficient_mJ_per_K2_per_mol_of_atoms": 0.24, "density_g_per_cm3": 7.98, "volume_Å3_per_atom": 21.38, "magnetic_order": "antiferromagnetic", "kind_of_order_is_decided_in_this_method": false, "net_moment_μB_per_formula_unit": 0.0, "formation_energy_with_spin_orbit_eV_per_atom": -0.022, "band_gap_with_spin_orbit_eV": 0.0, "states_at_fermi_level_with_spin_orbit_per_eV_per_atom": 0.1, "dimensions_of_bonding": 3, "is_polar": true, "nearest_neighbours_Å": {"Fe–Sb": 2.54, "Fe–Te": 2.54}, "neighbours": {"Fe1": "1 Sb at 2.54 Å and 5 Te (1 at 2.54, 2 at 2.55 and 2 at 2.56 Å)", "Fe2": "4 Te (1 at 2.56, 1 at 2.57 and 2 at 2.61 Å) and 2 Sb at 2.62 Å [FeTe₄, with angles of 89, 92, 93 and 180°]", "Sb": "3 Fe (1 at 2.54 and 2 at 2.62 Å) and 1 Te at 2.87 Å [5 more Te at 3.53 to 3.60 Å]", "Te1": "3 Fe (1 at 2.54 and 2 at 2.61 Å) and 1 Sb at 2.87 Å", "Te2": "3 Fe (2 at 2.55 and 1 at 2.57 Å) and 1 Te at 2.96 Å", "Te3": "3 Fe at 2.56 Å and 1 Te at 2.96 Å"}, "shortest_distances_of_other_pairs_Å": {"Fe–Fe": 3.8, "Sb–Sb": 3.8}, "lowest_mixture_of_other_formulas": [{"formula": "FeTe", "space_group": "Cmme", "share_of_atoms": 0.667, "formation_energy_eV_per_atom": -0.134, "structure_is_from": "the Materials Project"}, {"formula": "Sb8Te9", "space_group": "R-3m", "share_of_atoms": 0.315, "formation_energy_eV_per_atom": -0.113}, {"formula": "Sb", "share_of_atoms": 0.018}], "energy_above_that_mixture_meV_per_atom": 96}, "structure": {"cell": {"a": 5.342, "b": 3.8, "c": 6.322, "beta": 90.85}, "sites": [["Fe", "1a", 0, 0, 0], ["Fe", "1b", 0.4972, 0.5, 0.5024], ["Sb", "1a", 0.783, 0, 0.3543], ["Te", "1a", 0.2053, 0, 0.6394], ["Te", "1b", 0.2756, 0.5, 0.139], ["Te", "1b", 0.7204, 0.5, 0.8642]], "relaxed_in": "r²SCAN", "before_relaxation": {"source": "a calculated one from the Materials Project", "space_group": "Pm", "cell": {"a": 5.337, "b": 3.794, "c": 6.313, "beta": 90.84}, "sites": [["Fe", "1a", 0, 0, 0], ["Fe", "1b", 0.497, 0.5, 0.5022], ["Sb", "1a", 0.7825, 0, 0.3539], ["Te", "1a", 0.2054, 0, 0.6396], ["Te", "1b", 0.2753, 0.5, 0.1394], ["Te", "1b", 0.7207, 0.5, 0.8637]]}}, "notes_on_the_results": {"notes": ["Through its 5 Te, Fe1 shares edges with 2 Fe, and corners with 6 Fe (Fe–Te–Fe 124°). Through its 4 Te, Fe2 shares corners with 8 Fe (Fe–Te–Fe 93 to 124°). That count leaves out Sb.", "The formation energy is relative to ferromagnetic bcc Fe, rhombohedral Sb and trigonal Te.", "The magnetic order is undecided, since the lowest states are too close to rank with confidence.", "It has no gap, as the valence and conduction bands overlap, by at least 0.22 eV.", "With spin–orbit coupling it has no gap, as the valence and conduction bands overlap by at least 0.22 eV. Without it there is none, as they overlap by at least 0.22 eV. The two overlaps come from different k-points, so a change in them needn't all be the coupling's."]}, "run_times": {"relaxation_and_ground_state": ["r²SCAN single point, 12 runs (6 atoms): from 14 s (72 k-points, spin-polarised) to 52 s (300 k-points, spin-polarised, light settings) on 4 vCPUs, summing to 7.4 min.", "r²SCAN single point, 18 runs (spin-polarised): from 15 s (12 atoms, 144 k-points, light settings) to 68 s (24 atoms, 96 k-points, light settings) on 16 vCPUs, summing to 7.5 min.", "r²SCAN relaxation, 2 runs (6 atoms, spin-polarised, 7 steps): 19 s (300 k-points) and 32 s (280 k-points) on 16 vCPUs (AMD EPYC).", "r²SCAN single point with band energies, 3 runs (12 atoms, 336 k-points, spin-polarised): from 43 s (bands at 10 k-points) to 60 s (bands at 258 k-points) on 16 vCPUs, summing to 2.6 min.", "r²SCAN single point with density of states (12 atoms, 80 k-points, 640-point k-mesh for the density of states, spin-polarised): 34 s on 16 vCPUs (AMD EPYC).", "r²SCAN+SOC single point with density of states (12 atoms, 80 k-points, 640-point k-mesh for the density of states): 97 s on 16 vCPUs (Intel Xeon).", "r²SCAN+SOC single point with band energies (12 atoms, 80 k-points, bands at 12 k-points): 36 s on 16 vCPUs (AMD EPYC).", "Together these used 4.2 vCPU-hours."]}}